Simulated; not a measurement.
{"film": "organosilicate glass (SiCOH) with one methyl group to each Si", "gas": "H₂O", "method": "Plane-wave PAW DFT in VASP 6.6.1, at Γ, in fixed periodic cells with one neutral molecule or atom of the gas. The learned potential PET-MAD-S 1.6, with D3, proposed the sites and paths, and chose the optimiser's steps. Any structure here was then relaxed on r²SCAN+rVV10's own forces, with a cutoff of 400 eV and VASP's standard PAW datasets for most non-metals. Those settings also gave the vibrations, and leave multiple bonds such as N₂'s about 1% too long. Energies are single points at those structures, with more accurate datasets and a cutoff of 600 eV, in r²SCAN+rVV10, rev-vdW-DF2, PBE0-D3(BJ) and r²SCAN. The last lacks long-range dispersion, and any of them may prefer another site or path than the first's. Spin is assumed to be absent. Energies have no zero-point or thermal term, unless they say so.", "cells": "The film is modelled by 5 periodic cells, with no surface, which were chosen from 12 for a low energy and a wide gap. Each was built from chosen groups, with no dangling bond, by Wooten, Winer and Weaire's bond switching on our own rough springs, at a chosen 1.3 g/cm³, so its chemistry is assumed, and a deposited film has more defects. The learned potential PET-MAD-S 1.6 then relaxed each, with or without a brief anneal, and kept whichever of 70 or more local disturbances lowered it, and r²SCAN+rVV10 relaxed it to zero stress. This case tried 5 of them, with their atoms relaxed again in VASP.", "check_against_measurements": "This case has no verdict of its own. r²SCAN+rVV10's medians, with zero-point energy, were compared with measurements by marks that were set beforehand. For He, Ne, H₂, O₂, Ar and N₂ in plain, melt-quenched amorphous SiO₂ they're 0.07 eV from silica glass's heats of solution on average, and five bind too strongly. That passes the mark of 0.1 eV, but is 64% of their mean size, so it shows little more than that they're small. SiO₂ of ordinary density that was built by bond switching does the same.", "known_errors": "These are in r²SCAN+rVV10, with percentages of the values' mean size. A case's cells scatter by 0.12 eV (33%) on average, as a standard deviation, so a median of five is itself rough. In cells of 22 films, nearly all of light elements, eight k-points, relaxing at the final settings, or single points in a second code (our DFT code) each moved the value by at most 0.006 eV (under 2%) on average, as did eight copies of the cell with one molecule, in the learned potential. A harder search from another seed found a site more than 0.05 eV lower in 1 of 30 cells, by 0.38 eV (57% of that one).", "film_alone": {"atoms_in_a_cell": {"Si": 22, "C": 22, "O": 33, "H": 66}, "density_g_per_cm3": 1.49, "median_gap_at_Γ_eV": {"r²SCAN+rVV10": 5.89, "rev-vdW-DF2": 5.12, "PBE0-D3(BJ)": 7.6, "r²SCAN": 6.04}}, "definitions": "A cell's energy of solution is that of moving one molecule or atom from the vacuum to the lowest site found in that cell, and is negative where it binds. The gas has to stay whole, with no new covalent bond, though it may bind to a metal's ion, and H₂O, NH₃, HF and H₂ to any cation. The potential relaxed it from dozens of starts in each cell, and r²SCAN+rVV10 from the lowest few of those. A real film also has rare sites that cells so small lack, which could hold the first of a gas more tightly. The gas's vibrations are harmonic, with the film held. One whose force constant is negative or under 0.05 eV/Å² is listed as soft, and is raised to that wherever it's used. The film's strain energy is that of its atoms as they stand, with the gas taken away, minus the relaxed film's. Two of the film's atoms count as bonded up to 0.33 Å beyond their covalent radii's sum, but not a metal to a metal, Si or Ge, nor two cations that only share an edge. A bond is listed as broken or made only if their distance also changes by more than 0.5 Å.", "cells_with_a_value": 5, "free_gas_in_r²SCAN+rVV10": {"bonds_Å": [0.964, 0.965], "wavenumbers_per_cm": [1610, 3790, 3910]}, "median_energy_of_solution_eV": {"r²SCAN+rVV10": -0.57, "rev-vdW-DF2": -0.51, "PBE0-D3(BJ)": -0.5, "r²SCAN": -0.41}, "methods_with_dispersion_agree": {"on_the_sign": true, "spread_eV": 0.07, "as_a_percent_of_r²SCAN+rVV10's": 12}, "r²SCAN+rVV10's_median_with_the_gas's_zero-point_energy_eV": -0.49, "by_cell": {"cell 1": {"energy_above_the_free_gas_eV": {"r²SCAN+rVV10": -0.56, "rev-vdW-DF2": -0.51, "PBE0-D3(BJ)": -0.5, "r²SCAN": -0.4}, "r²SCAN+rVV10": {"zero-point_energy_above_the_free_gas's_eV": 0.07, "gas's_wavenumbers_per_cm": [60, 70, 130, 260, 350, 430, 1630, 3690, 3810], "gas's_bonds_Å": [0.968, 0.972], "nearest_contacts_Å": "H···O 2.14, H···H 2.53, H···O 2.59, O···H 2.68, H···O 2.70, O···H 2.81", "gas's_Bader_charge": -0.02, "from_its_centre_to_the_untouched_film's_nearest_atom_Å": 2.72, "film's_largest_move_Å": "H 0.26", "film's_strain_energy_eV": 0.04, "film's_bonds_changed": "none", "gas's_atoms_from_its_centre_Å": "O -0.06 -0.03 0.02; H 0.75 -0.47 -0.29; H 0.14 0.92 -0.06", "film's_atoms_within_4_Å_of_that_centre": "H -1.52 1.31 1.80; H -1.49 -2.07 -0.94; H -2.75 0.36 -0.66; H -0.16 -1.99 2.06; O 2.36 -1.40 -1.36; H -1.07 1.31 -2.60; O 2.65 1.17 -1.31; H 0.52 0.63 3.21; O 2.92 0.98 1.30; H 0.56 1.99 -2.64; O 1.62 3.02 0.21; Si 2.91 2.02 0.05; C -0.48 2.19 -2.88; C -1.94 -3.03 -0.66; H -1.22 -3.55 -0.02; O 1.55 -3.44 0.05; C -2.10 2.05 2.37; Si 3.18 -0.18 -2.04; C 0.24 -2.90 2.51; H -0.81 3.03 -2.25; C -3.81 0.65 -0.76; Si 2.18 -3.02 -1.38; H 0.12 -2.92 -2.72"}}, "cell 2": {"energy_above_the_free_gas_eV": {"r²SCAN+rVV10": -0.47, "rev-vdW-DF2": -0.4, "PBE0-D3(BJ)": -0.41, "r²SCAN": -0.31}, "r²SCAN+rVV10": {"zero-point_energy_above_the_free_gas's_eV": 0.07, "gas's_wavenumbers_per_cm": [100, 120, 140, 260, 270, 500, 1610, 3690, 3830], "gas's_bonds_Å": [0.966, 0.972], "nearest_contacts_Å": "H···O 2.09, H···H 2.19, H···H 2.19, H···H 2.21, H···H 2.23, H···C 2.31", "gas's_Bader_charge": -0.02, "from_its_centre_to_the_untouched_film's_nearest_atom_Å": 2.29, "film's_largest_move_Å": "H 0.27", "film's_strain_energy_eV": 0.04, "film's_bonds_changed": "none", "gas's_atoms_from_its_centre_Å": "O 0.02 -0.04 0.05; H -0.41 0.81 0.19; H 0.05 -0.15 -0.92", "film's_atoms_within_4_Å_of_that_centre": "H -1.50 -1.74 -0.76; H 2.17 -1.34 0.31; H 0.63 -1.25 2.36; H 2.06 1.37 1.30; O 1.11 -0.65 -2.64; H -0.42 2.52 1.56; H -0.47 2.97 -0.16; H 0.38 -2.99 0.22; H -1.93 2.34 0.64; C -1.04 2.96 0.77; C 2.82 -1.65 -0.51; Si 2.62 -0.57 -1.99; C -2.18 -2.05 -1.56; O -0.88 0.96 -3.16; H -2.48 -1.15 -2.10; O 2.89 0.99 -1.64; C 3.13 1.55 1.17; C 1.09 -1.27 3.36; H 2.64 -2.70 -0.73; H 1.77 -0.40 3.41; H -1.63 -2.69 -2.25; Si 0.40 0.21 -3.84; H 3.66 0.63 1.42"}}, "cell 3": {"energy_above_the_free_gas_eV": {"r²SCAN+rVV10": -0.58, "rev-vdW-DF2": -0.53, "PBE0-D3(BJ)": -0.51, "r²SCAN": -0.41}, "r²SCAN+rVV10": {"zero-point_energy_above_the_free_gas's_eV": 0.09, "gas's_wavenumbers_per_cm": [70, 120, 140, 410, 450, 510, 1610, 3670, 3770], "gas's_bonds_Å": [0.971, 0.971], "nearest_contacts_Å": "H···O 2.07, H···O 2.08, O···H 2.47, H···H 2.52, H···H 2.57, O···H 2.68", "gas's_Bader_charge": -0.02, "from_its_centre_to_the_untouched_film's_nearest_atom_Å": 2.51, "film's_largest_move_Å": "H 0.36", "film's_strain_energy_eV": 0.05, "film's_bonds_changed": "none", "gas's_atoms_from_its_centre_Å": "O 0.01 -0.04 -0.05; H -0.78 0.10 0.50; H 0.69 0.55 0.30", "film's_atoms_within_4_Å_of_that_centre": "H -0.88 0.45 -2.30; H -0.37 2.55 -0.91; H 1.14 -1.19 -2.19; H 0.28 -0.20 2.76; H 1.44 0.50 -2.58; O 2.20 1.69 1.13; O -2.71 0.23 1.27; C 1.77 -0.53 -2.78; H 3.17 -1.03 0.50; C -1.80 0.77 -2.79; C 1.26 -0.03 3.20; O -3.22 -1.01 -1.02; H 1.91 -0.85 2.88; H -2.10 1.73 -2.34; H -0.42 -2.97 -2.02; O -1.49 1.98 2.72; C -0.03 3.59 -0.93; Si 1.95 1.60 2.74; H 2.80 -0.61 -2.40; Si -3.77 -0.73 0.48; Si -2.90 1.72 1.94; H 0.11 3.92 0.10; H -2.55 3.00 -0.15; O 2.65 2.70 -1.23"}}, "cell 4": {"energy_above_the_free_gas_eV": {"r²SCAN+rVV10": -0.57, "rev-vdW-DF2": -0.48, "PBE0-D3(BJ)": -0.5, "r²SCAN": -0.41}, "r²SCAN+rVV10": {"zero-point_energy_above_the_free_gas's_eV": 0.1, "gas's_wavenumbers_per_cm": [90, 170, 190, 390, 550, 600, 1610, 3650, 3730], "gas's_bonds_Å": [0.971, 0.972], "nearest_contacts_Å": "H···O 1.90, H···O 1.93, O···H 2.28, O···H 2.31, H···H 2.46, H···Si 2.72", "gas's_Bader_charge": -0.02, "from_its_centre_to_the_untouched_film's_nearest_atom_Å": 2.04, "film's_largest_move_Å": "H 0.44", "film's_strain_energy_eV": 0.06, "film's_bonds_changed": "none", "gas's_atoms_from_its_centre_Å": "O 0.02 -0.06 -0.01; H -0.02 0.68 -0.64; H -0.36 0.26 0.82", "film's_atoms_within_4_Å_of_that_centre": "H 1.80 -0.89 1.15; H 1.26 -1.50 -1.33; H 2.38 0.18 -0.82; O -1.44 0.53 2.36; H -2.61 -1.09 0.08; O 0.20 2.03 -2.00; H 1.77 1.72 1.90; O -0.46 3.28 0.20; C 1.26 -2.12 -2.23; C 2.44 -1.52 1.78; Si -2.91 0.73 1.66; O -2.75 1.96 0.62; C 3.28 0.78 -0.97; H 0.46 -2.86 -2.11; C -3.40 -0.80 0.78; Si 0.50 3.38 -1.11; O -0.16 -0.01 -3.60; H -0.36 -3.01 2.10; O 0.43 -0.72 3.62; H 2.37 -2.54 1.40; Si -0.55 1.55 -3.37; H -2.77 1.15 -2.41; Si -0.73 0.37 3.81; C 2.80 2.09 1.80; O 2.03 3.32 -0.61; Si 3.20 2.34 0.01"}}, "cell 5": {"energy_above_the_free_gas_eV": {"r²SCAN+rVV10": -0.58, "rev-vdW-DF2": -0.51, "PBE0-D3(BJ)": -0.54, "r²SCAN": -0.42}, "r²SCAN+rVV10": {"zero-point_energy_above_the_free_gas's_eV": 0.09, "gas's_wavenumbers_per_cm": [80, 110, 180, 370, 430, 610, 1630, 3640, 3770], "gas's_bonds_Å": [0.969, 0.974], "nearest_contacts_Å": "H···O 1.87, H···O 2.16, O···H 2.50, O···H 2.51, H···H 2.56, H···H 2.64", "gas's_Bader_charge": -0.02, "from_its_centre_to_the_untouched_film's_nearest_atom_Å": 1.33, "film's_largest_move_Å": "H 3.13", "film's_strain_energy_eV": 0.04, "film's_bonds_changed": "none", "gas's_atoms_from_its_centre_Å": "O 0.03 0.04 0.05; H -0.34 -0.86 0.13; H -0.16 0.29 -0.87", "film's_atoms_within_4_Å_of_that_centre": "H 1.93 1.60 -0.40; H 2.17 -0.19 1.36; O -1.04 -2.59 0.29; H -0.35 1.73 2.22; H -2.31 -0.31 1.80; H 0.69 2.71 -0.98; H 1.98 -2.28 -0.30; O -0.70 0.73 -2.91; C 1.77 2.56 -0.89; H 1.14 -2.51 -1.85; O -2.93 0.44 -1.58; C 1.47 -3.01 -0.94; C 2.81 -0.32 2.23; C -2.73 -1.27 2.13; Si -2.62 -2.50 0.76; Si 0.05 -3.76 -0.06; Si -2.24 1.26 -2.79; C 0.03 2.05 3.20; H -0.93 3.74 0.24; O 0.51 -0.68 3.90; O -3.45 -1.94 -0.52; H 2.17 3.35 -0.24"}}}, "run_times": ["r²SCAN+rVV10 relaxation and vibrations of the free gas, in VASP (3 atoms): 507 s on 16 vCPUs (Intel Xeon).", "single points in r²SCAN+rVV10, then rev-vdW-DF2, then r²SCAN, then PBE0-D3(BJ), in VASP, 16 runs (3 to 146 atoms): 158 to 1,480 s each on 16 vCPUs (AMD EPYC, Intel Xeon).", "r²SCAN+rVV10 relaxation of the film alone, in VASP, 10 runs (143 atoms): 229 to 1,038 s each on 16 vCPUs (AMD EPYC, Intel Xeon).", "the search for sites and paths with the learned potential PET-MAD-S 1.6, 5 runs (146 atoms): 5,695 to 10,695 s each on 16 vCPUs (AMD EPYC).", "r²SCAN+rVV10 relaxation of the gas at a site, in VASP, 20 runs (146 atoms): 154 to 683 s each on 16 vCPUs (AMD EPYC, Intel Xeon).", "r²SCAN+rVV10 search for the saddle at a top, in VASP, 63 runs (146 atoms): 370 to 2,617 s each on 16 vCPUs (AMD EPYC, Intel Xeon).", "r²SCAN+rVV10 relaxations from both sides of the highest top, in VASP, 5 runs (146 atoms): 1,018 to 1,608 s each on 16 vCPUs (AMD EPYC, Intel Xeon).", "single points in r²SCAN+rVV10, in VASP, 10 runs (143 atoms): 236 to 427 s each on 16 vCPUs (AMD EPYC, Intel Xeon).", "r²SCAN+rVV10 vibrations of the gas in the held film, in VASP, 10 runs (146 atoms): 859 to 1,668 s each on 16 vCPUs (AMD EPYC, Intel Xeon)."]}